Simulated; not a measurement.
{"formula": "Cu2O2F", "space_group": "C2/c", "property": "a calculation that gave no result", "of": {"calculation": "magnetocrystalline anisotropy", "settings": {"functional": "r2SCAN", "self-consistent": false}}, "method": {"name": "magnetocrystalline anisotropy, for the crystal as relaxed in r²SCAN", "program": "dft"}, "notes": ["The remaining notes are on the crystal's structure and ground state.", "Without a U, r²SCAN can turn an insulating oxide or halide with moments into a metal.", "r²SCAN can give a metal moments that are too large, or that the real one lacks, and can choose the wrong order."], "structure": {"cell": {"a": 9.652, "b": 4.649, "c": 6.629, "beta": 132.15}, "sites": [["Cu", "8f", 0.1764, 0.0078, 0.0269], ["O", "8f", 0.1754, 0.177, 0.7707], ["F", "4e", 0, 0.2657, 0.25]], "relaxed_in": "r²SCAN", "starting_structure": "a calculated one from the Alexandria database"}, "ground_state": {"method": "r²SCAN", "program": "dft", "energy_above_hull_meV_per_atom": 89, "magnetic_order": "antiferromagnetic"}, "notes_on_the_results": {"notes": ["The anisotropy is not settled, since the spins' response to spin–orbit coupling could not be solved."]}, "run_times": {"this_calculation": ["r²SCAN single point with force-theorem magnetic anisotropy, stopped by an error (10 atoms, 360 k-points, spin-polarised): 62 s on 16 vCPUs (AMD EPYC)."]}}